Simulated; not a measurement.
{"formula": "BaCaZnBi2", "space_group": "Cmc2_1", "property": "Pockels effect", "method": {"name": "r²SCAN perturbation theory for χ⁽²⁾, the Raman tensors and the Born charges, and r²SCAN+rVV10 finite displacements for the vibrations at Γ, in a clamped cell at 0 K and at low optical frequency", "program": "The DFT code, with our own scripts for combining those by Veithen, Gonze and Ghosez's formula", "known_error": "The error of these figures isn't known, since our tests against measurement counted no such run."}, "notes": ["The remaining notes are on the crystal's structure and ground state.", "Without spin–orbit coupling, the gap in r²SCAN+rVV10 of a compound of Pb, Bi or Po can be far wider than the real one, as it is in PbTe and Bi₂Te₃.", "With spin–orbit coupling a gap in r²SCAN+rVV10 is usually too narrow, so it needn't be nearer the real one than the gap without."], "caution": "Some of these results are doubtful; see the notes after them.", "values": {"largest_r_pm_per_V": null, "largest_n3r_pm_per_V": null, "largest_n3r_over_the_permittivity_along_the_field_pm_per_V": null}, "structure": {"cell": {"a": 4.746, "b": 18.498, "c": 7.447}, "sites": [["Ba", "4a", 0, 0.2022, 0], ["Ca", "4a", 0, 0.014, 0.284], ["Zn", "4a", 0, 0.4122, 0.1273], ["Bi", "4a", 0, 0.1582, 0.5231], ["Bi", "4a", 0, 0.4384, 0.5095]], "relaxed_in": "r²SCAN+rVV10", "starting_structure": "a calculated one from the Open Quantum Materials Database"}, "ground_state": {"method": "r²SCAN+rVV10", "program": "dft", "energy_above_hull_meV_per_atom": 0, "magnetic_order": "none"}, "notes_on_the_results": {"notes": ["This run failed a check, so its figures are only in these notes, as calculated, and aren't given as values. In r²SCAN+rVV10 the gap is only 0.24 eV, under our limit of 0.3 eV, below which a response of third order may be far off. In r²SCAN+rVV10 the least direct gap is only 0.41 eV, under our limit of 0.7 eV, below which a response of third order depends strongly on the gap, and may not be converged.", "The electrons' response keeps r²SCAN's own gap, which is about 0.3 eV on its k-mesh, though a mesh can miss the band edges. The cell is clamped, as above its acoustic resonances, so the part that a piezoelectric strain adds is left out.", "r in pm/V, with its electrons' and its ions' parts in brackets, and x, y and z along a, b and c: r₅₁ = −10.9 (−9.80, −1.11), r₁₃ = −9.64 (−9.96, +0.32), r₃₃ = −3.24 (−11.2, +7.93), r₂₃ = +0.19 (−1.01, +1.21), r₄₂ = −0.14 (−0.95, +0.82), and symmetry gives the rest.", "The largest coefficient for any polarisation of the light and direction of the field is 12.8 pm/V, for light polarised at θ = 50° from z and φ = 0° from x, and a field at θ = 57° from z and φ = 0° from x. The clamped permittivity along that field is 20.7.", "Of that coefficient, taken as positive, the electrons give +13.8 pm/V and the ions −0.96. The ions' largest parts come from the vibrations at 123 cm⁻¹ (−1.11 pm/V, with its kinetic energy 43% on Zn, 42% on Ca and 13% on Bi), 63 cm⁻¹ (+0.86 pm/V, with 62% on Bi and 26% on Ba) and 92 cm⁻¹ (−0.81 pm/V, with 53% on Ba, 27% on Zn and 18% on Bi).", "The electrons' refractive index n at low frequency is 3.755 for light polarised along a, 3.673 along b and 3.784 along c. A field E changes the refractive index n by −n³rE/2.", "The product n³r reaches 686 pm/V, for about the same light and field as r.", "The ratio of n³r to the clamped permittivity along the field reaches 33.3 pm/V, for about the same light and field as r.", "Spin–orbit coupling, which this response leaves out, closes the crystal's calculated gap, and if it closes the real one these values don't hold.", "The remaining notes are on the crystal's structure and ground state.", "Spin–orbit coupling takes the ground state's density of states at the Fermi level from 0.00 to 0.03 per eV per atom."]}, "run_times": {"this_property": ["r²SCAN DFPT Raman tensors and χ⁽²⁾ with their ground state (10 atoms, 75 k-points, 486-point k-mesh for the density and further k-points of its own for the field's response): 55 min on 16 vCPUs (Intel Xeon).", "r²SCAN+rVV10 finite-difference Γ-point phonons with their ground state (10 atoms, 144 k-points): 6.3 min on 16 vCPUs (Intel Xeon).", "r²SCAN DFPT permittivity and Born charges with their ground state (10 atoms, 144 k-points, 432-point k-mesh for the density and further k-points of its own for the field's response): 68 s on 16 vCPUs (AMD EPYC).", "Together these used 17 vCPU-hours."]}}